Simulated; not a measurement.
{"formula": "Mo3Pd2N", "space_group": "P4_132", "property": "surface energy and work function", "of": {"face": "(1 0 0)", "termination": "half a plane of MoN, with Pd at 0.44 Å beneath it as cut"}, "method": {"name": "r²SCAN on a slab", "program": "dft", "known_error": "In our r²SCAN tests, work functions were 0.2 eV too low on average and up to 0.7 (37 faces of 16 crystals), and five elements' mean surface energies within 21% of measurement; compounds' are untested."}, "notes": ["The surface stress is rough: in our test on one face of a metal, it went from 0.8 to 1.9 N/m with the mesh and the thickness.", "The cut leaves half of one plane on each side, and a face that ends in a whole plane can have very different values.", "The cut breaks 32.2 Mo–Pd (2.75 to 2.89 Å), 17.2 Mo–Mo (2.86 to 2.89 Å), 8.6 Mo–N (2.14 Å) and 6.4 Pd–Pd (2.57 Å) bonds per nm², for the two new faces together.", "The slab is bare and stoichiometric. A learned potential (PET-OMat) chose its cut and starting positions, from which r²SCAN relaxed it. A reconstruction may have been missed, and no other thickness was tried."], "structure": {"cell": {"a": 6.823}, "sites": [["Mo", "12d", 0.125, 0.2019, 0.4519], ["Pd", "8c", 0.0601, 0.0601, 0.0601], ["N", "4a", 0.375, 0.375, 0.375]], "relaxed_in": "r²SCAN", "starting_structure": "a measured one from the Crystallography Open Database", "slab": {"atoms": 96, "thickness_A": 13.6, "surface_cell": {"a": 9.65, "b": 9.65, "gamma": 90.0}}}, "values": {"surface_energy_J_per_m2": 2.75, "work_function_eV": 4.33, "tensile_surface_stress_averaged_over_directions_N_per_m": 2.2, "outer_atoms_move_out_from_slab_middle_A": {"Mo": -0.29, "N": -0.41}}, "ground_state": {"method": "r²SCAN", "program": "dft", "energy_above_hull_meV_per_atom": 0, "magnetic_order": "none"}, "notes_on_the_results": {"notes": ["Another cut of this face gives 2.71 J/m²."]}, "run_times": {"this_property": ["The learned potential PET-OMat, first guess at the structure, which DFT may not use (24 atoms): 15 s on 4 vCPUs (Intel Xeon).", "The learned potential PET-OMat, screening and relaxations of candidate slabs, 5 runs: from 65 s (at most 112 atoms, 1 face) to 1.8 min (at most 144 atoms, 3 faces) on 16 vCPUs (AMD EPYC), summing to 8.0 min.", "r²SCAN relaxation in a fixed cell, 2 runs (cell with vacuum): 3.5 min (72 atoms, 24 k-points, 8 steps) and 7.9 min (96 atoms, 16 k-points, 7 steps) on 16 vCPUs (Intel Xeon).", "r²SCAN single point, 3 runs: from 1.8 min (48 atoms, 360 k-points) to 9.6 min (96 atoms, 36 k-points, cell with vacuum) on 16 vCPUs (Intel Xeon), summing to 14 min.", "r²SCAN single point, 5 runs: from 2.8 min (24 atoms, 640 k-points) to 9.8 min (72 atoms, 36 k-points, cell with vacuum) on 4 vCPUs (Intel Xeon), summing to 31 min.", "r²SCAN single point (48 atoms, 64 k-points, cell with vacuum): 2.3 min on 16 vCPUs (Intel Xeon).", "r²SCAN relaxation in a fixed cell, 3 runs (cell with vacuum): from 86 s (72 atoms, 16 k-points, 7 steps) to 2.1 min (72 atoms, 16 k-points, 9 steps) on 16 vCPUs (AMD EPYC), summing to 5.0 min.", "Together these used 13 vCPU-hours.", "These runs were for 5 cuts of its faces together."]}}